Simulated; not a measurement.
{"formula": "TiMnIrGe", "space_group": "F-43m", "property": "spin–orbit splittings at the band edges", "method": {"name": "r²SCAN with spin–orbit coupling", "program": "dft", "known_error": "In our tests on 11 semiconductors with no atom heavier than tellurium, r²SCAN's split-off energies were typically 5% under the measured ones (in Carrier and Wei, arXiv:cond-mat/0403409), while its gaps are usually too narrow, and its spin splittings have had only one test against measurement (Sakano et al., arXiv:1205.3005)."}, "notes": ["The bands, and so the gap, were made self-consistent with spin–orbit coupling, with no atom moved.", "Coordinates of k are in the reciprocal axes of the conventional cell.", "The remaining notes are on the crystal's structure and ground state.", "In an intermetallic compound, boride, carbide or silicide of a transition metal, the gap in r²SCAN can be too wide as well as too narrow."], "values": {"r²SCAN_gap_without_the_coupling_eV": 0.47, "r²SCAN_gap_with_the_coupling_eV": 0.47, "valence_top_at": "near k = (0.03, 0.03, 0)", "conduction_bottom_at": "X", "valence_split_off_energy_eV": 0.018, "valence_spin_splitting_meV": 19, "conduction_spin_splitting_meV": 0, "conduction_spin_splitting_coefficient_α_eV_Å": "under 0.05"}, "structure": {"cell": {"a": 5.969}, "sites": [["Ti", "4a", 0, 0, 0], ["Mn", "4c", 0.25, 0.25, 0.25], ["Ir", "4d", 0.75, 0.75, 0.75], ["Ge", "4b", 0.5, 0.5, 0.5]], "relaxed_in": "r²SCAN", "starting_structure": "a calculated one from the Open Quantum Materials Database"}, "ground_state": {"method": "r²SCAN", "program": "dft", "energy_above_hull_meV_per_atom": 134, "magnetic_order": "none"}, "notes_on_the_results": {"notes": ["Without the coupling, the valence edge at Γ is a threefold level. With it, the edge there is fourfold, counting spins, and a twofold level lies 18 meV lower, which is the split-off energy.", "Without the coupling, the conduction edge isn't a threefold level that lies clear of the other bands, so it gets no split-off energy.", "Spins at the valence edge: the next level's spin isn't opposed to the edge's. The edge and the nearest level with an opposed spin lie 19 meV apart. The edge lies 0.041 Å⁻¹ from Γ, where time reversal makes them meet, and 9.8 meV higher than the band there. At Γ the level is fourfold, or nearly, so no one linear coefficient describes it. In the directions that were tried, a step of 0.004 Å⁻¹ parts the two levels nearest the gap as an α of up to 0.16 eV Å would, which doesn't count.", "Spins at the conduction edge: the band's two branches lie within 1 meV of each other. Near X they have no splitting that is linear in k, or one with a coefficient under 0.05 eV Å. The fit gives about 0.005, which is too small to be resolved here."]}, "run_times": {"this_property": ["r²SCAN+SOC single point with band energies (4 atoms, 7×7×7 k-mesh, with a search for the band edges over many further k-points): 13 s on 4 vCPUs (AMD EPYC)."]}}